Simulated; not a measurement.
{"formula": "Hf10Sn7", "space_group": "P-31m", "property": "relaxed structure and formation energy", "method": {"name": "r²SCAN", "program": "dft", "known_error": "On alloys and other crystals with few anions or none in our tests, it missed measured formation enthalpies by 0.05 eV per atom and volumes by 1.5% on average. Its competing phases and elements may have used any of our builds. Put on one zero, their energies agreed within 0.13 meV per atom in nine of ten, but about one magnetic run in fifty ended in another state."}, "notes": ["A learned potential took the relaxation's first steps, and DFT finished it. No distortion of lower symmetry was looked for, except any that an order of spins or orbitals brings, so the crystal may be unstable against one.", "The values with spin–orbit coupling rest on a further run, with no atom moved. All the others leave it out.", "The hull is built from a list of measured and predicted phases of these elements, in the same method. Most of those were relaxed by a learned potential and then loosely by DFT, which in a few left the potential's cell as it was.", "In our tests the cohesive energies of 22 transition metals missed by 0.4 eV per atom on average, and a compound carries its elements' errors in proportion.", "The states at the Fermi level are averaged over about 0.1 eV.", "A label such as Hf1 counts that element's sites, in the structure's order.", "The formation energy is relative to hcp Hf and grey Sn.", "Our list of phases has no other structure of this formula, so none was compared.", "r²SCAN puts grey tin, the reference for Sn, about 0.1 eV per atom too far below white tin, the metal (against the real difference in Mehl et al., arXiv:2010.07168). So a metal's formation energy can be about 0.1 eV too high for each Sn atom, as our fit to measured intermetallics also finds, with a wide scatter. That changes its energy above the hull only where elemental Sn is a competing phase."], "structure": {"cell": {"a": 8.554, "c": 5.86}, "sites": [["Hf", "2c", "1/3", "2/3", 0], ["Hf", "2d", "1/3", "2/3", 0.5], ["Hf", "6k", 0.2673, 0, 0.2723], ["Sn", "1a", 0, 0, 0], ["Sn", "6k", 0.3883, 0, 0.7588]], "relaxed_in": "r²SCAN", "before_relaxation": {"source": "a guess, made by putting other elements into another crystal's structure, and relaxing or resizing it with learned potentials", "space_group": "P-31m", "cell": {"a": 8.55, "c": 5.835}, "sites": [["Hf", "2c", "1/3", "2/3", 0], ["Hf", "2d", "1/3", "2/3", 0.5], ["Hf", "6k", 0.2658, 0, 0.2791], ["Sn", "1a", 0, 0, 0], ["Sn", "6k", 0.3879, 0, 0.7628]]}}, "values": {"formation_energy_eV_per_atom": -0.426, "energy_above_hull_meV_per_atom": 9, "cohesive_energy_eV_per_atom": 5.51, "band_gap_eV": 0.0, "states_at_fermi_level_per_eV_per_atom": 0.51, "unenhanced_sommerfeld_coefficient_mJ_per_K2_per_mol_of_atoms": 1.19, "density_g_per_cm3": 11.7, "volume_Å3_per_atom": 21.84, "magnetic_order": "none", "formation_energy_with_spin_orbit_eV_per_atom": -0.429, "band_gap_with_spin_orbit_eV": 0.0, "states_at_fermi_level_with_spin_orbit_per_eV_per_atom": 0.52, "dimensions_of_bonding": 3, "is_polar": false, "nearest_neighbours_Å": {"Hf–Sn": 2.79, "Hf–Hf": 2.93}, "neighbours": {"Hf1": "8 Hf (2 at 2.93 and 6 at 3.55 Å) and 6 Sn at 3.00 Å", "Hf2": "8 Hf (2 at 2.93 and 6 at 3.44 Å) and 6 Sn at 3.05 Å", "Hf3": "6 Sn at 2.79 to 3.18 Å and 6 Hf (2 at 3.44, 2 at 3.51 and 2 at 3.55 Å)", "Sn1": "6 Hf at 2.79 Å [octahedron]", "Sn2": "9 Hf at 2.95 to 3.18 Å and 1 Sn at 3.41 Å"}, "lowest_mixture_of_other_formulas": [{"formula": "Hf5Sn4", "space_group": "P6_3/mcm", "share_of_atoms": 0.529, "formation_energy_eV_per_atom": -0.436, "structure_is_from": "the Materials Project"}, {"formula": "Hf5Sn3", "space_group": "P6_3/mcm", "share_of_atoms": 0.471, "formation_energy_eV_per_atom": -0.433, "structure_is_from": "the Materials Project"}], "energy_above_that_mixture_meV_per_atom": 9}, "notes_on_the_results": {"notes": ["The relaxed crystal is itself among the listed phases, one built by analogy with a form of Zr₁₀Sn₇.", "No lower state came from starting with parallel or opposed spins. The first, coarse run had moments, which died in the relaxation."]}, "run_times": {"relaxation_and_ground_state": ["The learned potential PET-MAD, first guess at the structure, which DFT may not use (17 atoms): 21 s on 4 vCPUs (Intel Xeon).", "r²SCAN single point, 2 runs (17 atoms): 13 s (96 k-points, light settings) and 36 s (36 k-points, spin-polarised) on 4 vCPUs.", "r²SCAN single point, 9 runs: from 7 s (17 atoms, 96 k-points, spin-polarised, light settings) to 66 s (34 atoms, 48 k-points, spin-polarised, light settings) on 16 vCPUs, summing to 4.0 min.", "r²SCAN relaxation, 2 runs (17 atoms, 175 k-points, spin-polarised, 5 steps): 44 to 51 s each on 16 vCPUs (Intel Xeon).", "r²SCAN single point with band energies (17 atoms, 175 k-points, bands at 90 k-points): 26 s on 16 vCPUs (Intel Xeon).", "r²SCAN single point with density of states (17 atoms, 80 k-points, 640-point k-mesh for the density of states): 13 s on 16 vCPUs (Intel Xeon).", "r²SCAN+SOC single point with density of states (17 atoms, 80 k-points, 640-point k-mesh for the density of states): 96 s on 16 vCPUs (Intel Xeon).", "Together these used 2.2 vCPU-hours."]}}